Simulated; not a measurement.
{"formula": "Hf2CoPdCu2Al2", "space_group": "P-4m2", "property": "magnetic ground state among collinear orders", "method": {"name": "r²SCAN", "program": "dft", "known_error": "On metals of V to Ni other than oxides and halides in our tests, it told rightly whether a magnet has a net moment or is an antiferromagnet in 82 of 96, made strong magnets' net moments 14% too large on average, and gave moments to 13 of 22 that have no magnetic order. Its competing phases and elements may have used any of our builds. Put on one zero, their energies agreed within 0.13 meV per atom in nine of ten, but about one magnetic run in fifty ended in another state."}, "notes": ["The moments are spins alone, and a site's is that within a sphere whose radius is about 0.4 of its atom's shortest bond.", "The values with spin–orbit coupling rest on a further run, with no atom moved and the spins started along c. All the others leave it out.", "r²SCAN puts the magnetic metals Cr, Fe and Co too low in energy beside many of their compounds, so one that has been made can seem unstable, most of all where that element is among its competing phases.", "Plain r²SCAN's moments in the antiferromagnetic metals that we tested were about right where the measured ones are large, but 1 to 2 μB too high where those are about 2 μB or less. Plain r²SCAN also gives moments, small or large, to many metals that have no magnetic order."], "caution": "Some of these results are doubtful; see the notes after them.", "structure": {"cell": {"a": 4.369, "c": 6.253}, "sites": [["Hf", "2g", 0, 0.5, 0.2403], ["Co", "1a", 0, 0, 0], ["Pd", "1c", 0.5, 0.5, 0.5], ["Cu", "1b", 0.5, 0.5, 0], ["Cu", "1d", 0, 0, 0.5], ["Al", "2g", 0, 0.5, 0.7574]], "relaxed_in": "r²SCAN", "starting_structure": "a calculated one from the Open Quantum Materials Database"}, "values": {"magnetic_order": "antiferromagnetic", "kind_of_order_is_decided_in_this_method": true, "net_moment_μB_per_formula_unit": 0.0, "site_moments_μB": {"Hf": [0.04, -0.04, 0.0], "Co": [1.46, -1.46]}, "with_spin_orbit": {"sizes_of_spin_moments_μB": {"Co": 1.46}}, "without_it_on_the_same_k_points": {"sizes_of_spin_moments_μB": {"Co": 1.47}}, "list_of_orders": [{"order": "the ground state's order (spins opposed in half of the Co–Co pairs at 4.38 Å and all at 6.20 Å)", "energy_meV_per_magnetic_atom": -59}, {"order": "spins opposed in half of the Co–Co pairs at 4.38 Å and 2/3 at 6.20 Å", "energy_meV_per_magnetic_atom": -43}, {"order": "spins opposed in all of the Co–Co pairs at 4.38 Å and 1/3 at 6.20 Å", "energy_meV_per_magnetic_atom": -1.0}, {"order": "parallel spins", "energy_meV_per_magnetic_atom": 0}]}, "ground_state": {"method": "r²SCAN", "program": "dft", "energy_above_hull_meV_per_atom": 32}, "notes_on_the_results": {"notes": ["By their coarse meshes of k-points, the list's energies can be several meV off.", "Spins are opposed in half of the Co–Co pairs at 4.37 Å and in all at 6.18 Å. The spins form alternating (101) layers, 3.6 Å apart.", "This is the lowest state found from seven collinear starts. The list's distances and energies, per Co, are from rougher runs with fewer k-points, on the structure relaxed from parallel spins. With the two compared states relaxed and with the full k-points, this state lies 56 meV per Co below parallel spins. The list leaves out further states, from +6.5 up."]}}